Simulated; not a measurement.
{"formula": "SrAg2Au", "space_group": "R3m", "property": "orbital make-up of the electronic states", "method": {"name": "r²SCAN, with Löwdin's projections of the states", "program": "our DFT code", "known_error": "In our tests on 61 crystals, our DFT code and VASP agreed within 0.05 eV on a centre and 1 point on a share nine times in ten, but another choice of orbitals often changes a share by 10 to 60% of itself, and typically moves a centre by 0.1 eV, or by 0.3 for an early metal's d and 0.7 for a metal's p."}, "notes": ["Our DFT code projects the states on free atoms' orbitals, made orthogonal by Löwdin's method, and our own script averages over energy, so counts and shares are approximate.", "A shell's centre is the mean energy of the middle 80% of its filled states, over all its element's atoms, and its marks are the means around their 10% and 90% points. Its count includes its share of the bonds, so a formally empty shell has one too.", "Energies are from the Fermi level, and states are counted down to −12 eV. A shell may have gaps between its marks, so its centre is a mean and needn't be a level. Weight in a distant band can pull a mark far out, and the centre too.", "Densities of states are of both spins, and are converged to about 5%, except beside narrow peaks and in dips. Those at the Fermi level are averaged over about 0.1 eV, so beside a steep edge they take in its tail.", "The empty d shell of Sr is projected on for the shares, and not for the counts.", "The d shell of Sr is wide enough to take in part of the neighbours' states, so its weight at the Fermi level can be too high.", "These states are calculated without spin–orbit coupling, which would split Au 5d."], "caution": "Some of these results are doubtful; see the notes after them.", "values": {"filled_shells": {"Ag 4d": {"electrons_per_atom": 9.9, "centre_eV": -4.77, "lower_mark_eV": -6.0, "upper_mark_eV": -3.6}, "Au 5d": {"electrons_per_atom": 9.8, "centre_eV": -4.38, "lower_mark_eV": -5.8, "upper_mark_eV": -3.3}}, "states_at_the_fermi_level_per_eV_per_atom": 0.31, "mean_states_per_eV_per_atom_in_ranges_from_the_fermi_level": {"−1.5 to 0 eV": 0.32, "−0.3 to 0 eV": 0.31, "0 to 0.3 eV": 0.29, "0 to 1.5 eV": 0.43}, "shares_at_the_fermi_level_percent": {"Sr 4d": 34, "Ag 4d": 5, "Au 5d": 4, "the rest": 56}, "states_at_the_fermi_level_per_eV_per_atom_of_its_element": {"Sr 4d": 0.43, "Ag 4d": 0.033, "Au 5d": 0.048}}, "structure": {"cell": {"a": 4.704, "c": 15.396}, "sites": [["Sr", "3a", 0, 0, 0], ["Ag", "3a", 0, 0, 0.2048], ["Ag", "3a", 0, 0, 0.501], ["Au", "3a", 0, 0, 0.7915]], "relaxed_in": "r²SCAN", "starting_structure": "a calculated one from the Alexandria database"}, "ground_state": {"method": "r²SCAN", "program": "our DFT code", "energy_above_hull_meV_per_atom": 71, "magnetic_order": "none"}, "notes_on_the_results": {"notes": ["Within 1.5 eV of the Fermi level the density of states, per eV and atom and averaged over about 0.1 eV, is highest (0.57) at +1.40 eV. Within 1.5 eV of the Fermi level it is lowest (0.28) at +0.25 eV.", "The rest of the states lies in shells that aren't named, such as most elements' outer s, or in no orbital, as between the atoms. At the Fermi level it is so large that the named shells are a poor description. Most metals' empty p shells aren't projected on, so their neighbours' counts and shares take in part of that weight."]}, "run_times": {"this_property": ["Our DFT code, r²SCAN single point with density of states, 2 runs (4 atoms, 9×9×9 k-mesh, 17×17×17 k-mesh for the density of states): 2.1 min each on 4 vCPUs (Intel Xeon).", "Of these, the runs added for the analysis of the shells (methods run: r²SCAN) used 8.3 vCPU-minutes.", "Of these, the runs added for the analysis of the Fermi level (methods run: r²SCAN) used 8.3 vCPU-minutes.", "A calculation may also rest on runs that weren't added for it."]}}